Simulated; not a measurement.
{"formula": "Mg2C3", "space_group": "C2/m", "property": "Bader charges", "method": {"name": "r²SCAN, with Bader's analysis of the density", "program": "our DFT code", "known_error": "In our tests on over 100 crystals, our DFT code's and VASP's mean charges of an element differed by 0.01 e in the median, and by about 0.3 e at most, in perchlorates, where our DFT code's match a calculation with all the electrons."}, "notes": ["A Bader charge is not an oxidation state: in a salt it's usually smaller, and in an alloy it also counts how the atoms share the space.", "Our own script averages the atoms' charges, and gives any maximum of the density on a bond between two like atoms of a non-metal or metalloid to those atoms.", "The remaining notes are on the crystal's structure and ground state.", "The gap in r²SCAN is typically 20 to 30% too narrow, by our tests."], "caution": "The crystal's structure or ground state is in some doubt; see the notes after the results.", "structure": {"cell": {"a": 4.773, "b": 4.678, "c": 5.011, "beta": 104.31}, "sites": [["Mg", "4i", 0.3082, 0, 0.6984], ["C", "2a", 0, 0, 0], ["C", "4i", 0.1957, 0, 0.2386]], "relaxed_in": "r²SCAN", "starting_structure": "a calculated one from the Materials Cloud three-dimensional crystals database, as copied in the data set Massive Atomic Diversity"}, "values": {"mean_charges_e": {"Mg": 1.7, "C": -1.13}, "mean_basin_volumes_Å3": {"Mg": 5.3, "C": 14.5}}, "ground_state": {"method": "r²SCAN", "program": "our DFT code", "energy_above_hull_meV_per_atom": 112, "magnetic_order": "none"}, "notes_on_the_results": {"notes": ["The remaining notes are on the crystal's structure and ground state.", "Another structure of this formula, one from the Materials Project in space group Pnnm, lies 53 meV per atom below the crystal."]}, "run_times": {"this_property": ["Our DFT code, r²SCAN single point with Bader charges (5 atoms, 720 k-points): 7 s on 4 vCPUs (Intel Xeon)."]}}